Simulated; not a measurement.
{"what": "The passage of one H atom through monolayer h-BN with a four-atom hole (one N and its three neighbours) whose 6 rim atoms are replaced by O.", "series": ["Non-metal atoms through monolayer h-BN with a four-atom hole (one N and its three neighbours) whose 6 rim atoms are replaced by O (the atom changes)", "H atoms through openings in monolayer h-BN (the opening changes)"], "method": "Plane-wave PAW DFT in VASP 6.6.1, with Gaussian smearing of 0.01 eV, and a correction of the energy for the cell's dipole. Structures, and every value that names no other method, are from r²SCAN+rVV10 on Γ alone, at its own lattice constant. Structures, paths and vibrations are on quicker settings (450 eV, coarser grids and softer datasets), and the values under energies are single points at 500 eV. At each minimum and top the next lower total moment was tried too. So was the next higher, if the free guest and the empty sheet have that much, if moments were opposed, or if the gap for turning a spin was under 1.2 eV. Where a low-lying state had two or more unpaired electrons on separate atoms, one start with those opposed was tried as well. The values of HSE06+D3(BJ), rev-vdW-DF2, RPBE+D3(0) are single points at those structures, from r²SCAN+rVV10's lowest spin state and any of another total within 0.4 eV, and not their own minima or saddles. D3 is added by the library dftd3, with no three-body term. The periodic cell is neutral, with one guest, and the sheet free-standing, with no substrate or field. Spin is collinear, with no spin–orbit coupling. Energies are static, with no zero-point or thermal terms, except where they say so.", "search": "The learned potential PET-MAD-S 1.6 proposed the structures: it dropped the atom on up to ten spots of each face (or of one, where they're alike) and put it at 16 random places in the sheet, all within 3.1 Å of the defect's middle. The minima and tops given here were then relaxed in r²SCAN+rVV10, with every atom free and the cell fixed, by our own optimiser. A hop's images were roughly relaxed across it, each with a spring to its proposed place, and its saddle was then converged with no spring. A saddle's order was tested only in the guest's own vibrations. The atom was also dropped into the widest channel in r²SCAN+rVV10 itself, and straight over the potential's best landing if that lay within the sheet and no other drop had reached it. The potential disfavours an unbonded atom, so DFT also followed the way straight through the widest channel. The potential's ways were then considered only if that had a barrier of over 0.3 eV, and without their hops to or from minima over its top. The path is the lowest over all those hops, which may be joined through copies by symmetry. Hops that looked far lower than the highest weren't climbed. No path was tried on which the atom stays behind in place of one of the sheet's, or carries one away, so a lower route may exist.", "lab_check": "This kind missed its only measured barrier: r²SCAN+rVV10 gives 4.2 eV for H through flat graphene, four times the 1.0 eV that one lab infers for it (Sun et al., arXiv:1912.09220), perhaps of another process. H's binding to graphene is within 3% of a value inferred from its lifetime on graphite, and Si's bond in graphene's vacancy within 4% of its imaged length. Six of seven observed sites or moments are right. The exception is H on h-BN, which is seen on B in a thin film, and here rests unbonded. Nothing is checked for the chalcogenides, or for a barrier at a defect.", "known_errors": "The search can miss a lower path or minimum. Two random cases that were searched again, harder and from another seed, gave the same within 1 meV, which is too few to say how often. The cell's size is still untested for atoms. The other functionals are at the main one's lattice constant, so part of their spread is strain. In graphene and h-BN, RPBE gains about 0.8 eV for each Å by which the sheet's bonds lengthen in all, which can be most of a low barrier, and rev-vdW-DF2 a third of that. ", "definitions": "A minimum counts if the guest has pulled none of the sheet's atoms from its place and lies within 3.9 Å of the defect's axis, or else only where no other was found. A landing is the lowest such one that an atom dropped from that side relaxed into, which can lie within the sheet, or any lower one on the paths at over 0.5 Å from the middle on that side, if the way from there has the same top. A barrier is the path's top over that landing, so it leaves out the energy to get away again afterwards. The binding energy is the free atom's and the empty sheet's, less that of the deepest minimum that counts, which needn't lie on the path. A height is over the sheet's middle plane, as that lies about the atom. ", "empty_sheet": {"cell": "B33O6N29", "lattice_constant_A": 2.498, "faces_are_alike": true, "widest_straight_channel_radius_to_the_nuclei_A": 2.55, "buckling_A": 0.01, "cell_moment_muB": 0, "gap_between_the_cells_levels_at_Γ_eV": {"r²SCAN+rVV10": 5.37, "HSE06+D3(BJ)": 5.85}, "about": "It was relaxed from the lowest form that an earlier search, in our DFT code, had found from starts near the plain cut. One whose atoms have hopped to other sites could be lower.", "largest_move_as_the_opening_relaxed_A": 0.1}, "free_atom_moment_muB": {"r²SCAN+rVV10": 1.0, "HSE06+D3(BJ)": 1.0, "rev-vdW-DF2": 1.0, "RPBE+D3(0)": 1.0}, "energies": {"barrier_from_above_eV": {"r²SCAN+rVV10": 0.11, "HSE06+D3(BJ)": 0.16, "rev-vdW-DF2": 0.14, "RPBE+D3(0)": 0.15}, "binding_energy_eV": {"r²SCAN+rVV10": 0.08, "HSE06+D3(BJ)": 0.03, "rev-vdW-DF2": 0.08, "RPBE+D3(0)": 0.04}, "top_over_the_free_atom_eV": {"r²SCAN+rVV10": 0.03, "HSE06+D3(BJ)": 0.13, "rev-vdW-DF2": 0.07, "RPBE+D3(0)": 0.11}, "deepest_minimum_over_half_a_molecule_of_H₂_eV": {"r²SCAN+rVV10": 2.25, "HSE06+D3(BJ)": 2.23, "rev-vdW-DF2": 2.34, "RPBE+D3(0)": 2.25}, "top_over_half_a_molecule_of_H₂_eV": {"r²SCAN+rVV10": 2.36, "HSE06+D3(BJ)": 2.39, "rev-vdW-DF2": 2.49, "RPBE+D3(0)": 2.4}, "deepest_minimum_over_an_adatom_on_the_perfect_sheet_eV": {"r²SCAN+rVV10": -0.01, "HSE06+D3(BJ)": 0.0, "rev-vdW-DF2": -0.01, "RPBE+D3(0)": 0.01}, "top_over_an_adatom_on_the_perfect_sheet_eV": {"r²SCAN+rVV10": 0.1, "HSE06+D3(BJ)": 0.16, "rev-vdW-DF2": 0.14, "RPBE+D3(0)": 0.16}}, "agreement": {"barrier_from_above": "The 4 functionals span 0.050 eV (45% of r²SCAN+rVV10's value), and agree on the sign.", "binding_energy": "The 4 functionals span 0.050 eV (62% of r²SCAN+rVV10's value), and agree on the sign.", "top_over_the_free_atom": "The 4 functionals span 0.10 eV (333% of r²SCAN+rVV10's value), and agree on the sign."}, "the_guest's_vibrations_per_cm": {"about": "Harmonic, and negative where imaginary. The sheet is held still, so the top's lowest, which is taken as the one along the path, can be real. Those under about 100, or 200 for H, are within the noise.", "at_the_landing_from_above": [-107, 81, 146], "at_the_top": [-317, 443, 465]}, "what_zero_point_energy_would_add_to_the_barrier_eV": 0.04, "landing_from_above": {"height_A": 1.58, "nearest_neighbours_A": {"O": [3.0, 3.0, 3.01, 3.01, 3.01, 3.01], "B": [3.32, 3.32, 3.32]}, "moment_in_the_guest's_paw_sphere_muB": 0.38, "guest_bader_charge_e": 0.01, "largest_move_of_a_sheet_atom_A": 0.02, "cell_moment_muB": {"r²SCAN+rVV10": 1.0, "HSE06+D3(BJ)": 1.0, "rev-vdW-DF2": 1.0, "RPBE+D3(0)": 1.0}, "gap_between_the_cells_levels_at_Γ_eV": {"r²SCAN+rVV10": 4.55, "HSE06+D3(BJ)": 5.81}}, "top_of_the_path": {"height_A": 0.0, "nearest_neighbours_A": {"O": [2.55, 2.56, 2.56, 2.56, 2.56, 2.57], "B": [2.92, 2.92, 2.93]}, "moment_in_the_guest's_paw_sphere_muB": 0.39, "guest_bader_charge_e": 0.02, "largest_move_of_a_sheet_atom_A": 0.01, "cell_moment_muB": {"r²SCAN+rVV10": 1.0, "HSE06+D3(BJ)": 1.0, "rev-vdW-DF2": 1.0, "RPBE+D3(0)": 1.0}, "gap_between_the_cells_levels_at_Γ_eV": {"r²SCAN+rVV10": 4.41, "HSE06+D3(BJ)": 5.06}, "energy_of_deforming_the_sheet_alone_eV": 0.0}, "held_in_the_widest_channel": {"about": "In r²SCAN+rVV10 on the quicker settings, with the atom held at the height at which that is narrowest, and all else roughly relaxed on a spring. It needn't be a minimum or a saddle.", "over_the_free_atom_eV": 0.03}, "path": {"about": "From above to below, in r²SCAN+rVV10 on the quicker settings. Energies count from the landing from above, and the images' include the smearing's entropy. Images are only roughly relaxed, on springs, and can lie a few per cent over a saddle. Of two humps in a hop that mirror each other only one was climbed.", "steps": [{"minimum_eV": 0.0, "height_A": 1.58, "nearest_neighbours_A": {"O": [3.0, 3.0, 3.01, 3.01, 3.01, 3.01], "B": [3.32, 3.32, 3.32]}}, {"hop": "climbed", "top_eV": 0.11, "images_height_A": [1.58, 1.07, 0.53, -0.0, -0.54, -1.07, -1.58], "images_eV": [0.0, 0.02, 0.08, 0.11, 0.08, 0.02, 0.0], "images_cell_moment_muB": [1.0, 1.0, 1.0, 1.0, 1.0, 1.0, 1.0]}, {"minimum_eV": 0.0, "height_A": -1.58, "nearest_neighbours_A": {"O": [3.0, 3.0, 3.01, 3.01, 3.01, 3.01], "B": [3.32, 3.32, 3.32]}}], "crosses_this_far_from_the_axis_A": 0.0}, "structures": {"about": "Cartesian positions in Å, from r²SCAN+rVV10, of the guest and then of 24 of the sheet's atoms about its way.", "cell": [[14.99, 0.0, 0.0], [-7.495, 12.982, 0.0], [0.0, 0.0, 14.0]], "empty": ["B -2.44 2.88 0.00", "O -1.20 2.25 0.00", "N -2.49 4.33 0.00", "B 1.27 -3.55 0.00", "O 1.35 -2.17 0.00", "O 2.55 -0.08 0.00", "B 0.00 2.92 0.00", "O 1.20 2.25 0.00", "N 0.00 4.36 0.00", "B 2.53 -1.46 0.00", "N 3.77 -2.18 0.00", "B 3.71 0.67 0.00", "N 4.99 -0.01 0.00", "B 2.44 2.88 0.00", "N 3.69 2.13 0.00", "N 2.49 4.33 0.00", "N -3.77 -2.18 0.00", "B -3.71 0.67 0.00", "O -2.55 -0.08 0.00", "N -3.69 2.13 0.00", "B -1.27 -3.55 0.00", "N 0.00 -4.26 0.00", "B -2.53 -1.46 0.00", "O -1.35 -2.17 0.00"], "landing_from_above": ["H 0.00 0.00 1.57", "B -2.44 2.88 -0.02", "O -1.20 2.25 -0.02", "N -2.49 4.33 0.00", "B 1.27 -3.55 -0.01", "O 1.35 -2.17 -0.01", "O 2.55 -0.09 -0.01", "B 0.00 2.92 -0.02", "O 1.20 2.25 -0.02", "N 0.00 4.36 0.00", "B 2.53 -1.46 0.00", "N 3.77 -2.18 0.01", "B 3.71 0.67 -0.01", "N 4.99 -0.01 0.00", "B 2.44 2.88 -0.01", "N 3.69 2.13 -0.01", "N 2.49 4.33 0.00", "N -3.77 -2.18 0.01", "B -3.71 0.67 -0.01", "O -2.55 -0.09 -0.02", "N -3.68 2.13 -0.02", "B -1.27 -3.55 -0.01", "N 0.00 -4.25 -0.01", "B -2.53 -1.46 -0.01", "O -1.35 -2.17 -0.02"], "top_of_the_path": ["H 0.00 0.01 0.00", "B -2.44 2.88 0.00", "O -1.20 2.26 0.00", "N -2.49 4.33 0.00", "B 1.28 -3.55 0.01", "O 1.35 -2.17 0.01", "O 2.56 -0.09 0.01", "B 0.00 2.92 0.00", "O 1.20 2.26 0.00", "N 0.00 4.36 0.00", "B 2.53 -1.46 0.01", "N 3.77 -2.18 0.00", "B 3.71 0.67 0.00", "N 4.99 -0.01 0.00", "B 2.44 2.88 0.00", "N 3.69 2.13 0.00", "N 2.49 4.33 0.00", "N -3.77 -2.18 0.00", "B -3.71 0.67 0.00", "O -2.56 -0.09 0.00", "N -3.69 2.13 0.00", "B -1.28 -3.55 0.00", "N 0.00 -4.26 0.01", "B -2.53 -1.46 0.00", "O -1.35 -2.17 0.00"]}, "run_times": ["r²SCAN+rVV10 relaxations of the perfect sheet's unit in VASP, at eight lattice constants (2 atoms): 412 s on 8 vCPUs (AMD EPYC).", "r²SCAN+rVV10 relaxation in VASP, with any trials of other spin states, 8 runs (68 to 69 atoms): 223 to 4,538 s each on 16 vCPUs (AMD EPYC, Intel Xeon).", "a search for resting places and paths, by the learned potential PET-MAD-S 1.6 (69 atoms): 125 s on 8 vCPUs (AMD EPYC).", "r²SCAN+rVV10 relaxation of one image across its path, in VASP, 6 runs (69 atoms): 401 to 780 s each on 16 vCPUs (AMD EPYC).", "r²SCAN+rVV10 search for a saddle in VASP, with the guest's vibrations and any trials of other spin states there (69 atoms): 1,540 s on 16 vCPUs (AMD EPYC).", "single points in VASP, with any trials of other spin states, by r²SCAN+rVV10, rev-vdW-DF2, RPBE+D3(0), 3 runs (68 to 69 atoms): 576 to 1,363 s each on 16 vCPUs (AMD EPYC).", "single points in VASP, with any trials of other spin states, by r²SCAN+rVV10, HSE06+D3(BJ), 3 runs (68 to 69 atoms): 384 to 911 s each on 32 vCPUs (AMD EPYC).", "single points in VASP, with any trials of other spin states, by r²SCAN+rVV10 (68 atoms): 222 s on 16 vCPUs (Intel Xeon).", "the guest's vibrations by finite differences, in r²SCAN+rVV10, in VASP (69 atoms): 1,310 s on 16 vCPUs (Intel Xeon).", "single points in VASP, with any trials of other spin states, by r²SCAN+rVV10, rev-vdW-DF2, RPBE+D3(0), 2 runs (1 to 2 atoms): 171 to 366 s each on 8 vCPUs (AMD EPYC).", "single points in VASP, with any trials of other spin states, by r²SCAN+rVV10, HSE06+D3(BJ), 2 runs (1 to 2 atoms): 130 to 234 s each on 8 vCPUs (AMD EPYC).", "single points in VASP, with any trials of other spin states, by r²SCAN+rVV10 (1 atoms): 94 s on 8 vCPUs (AMD EPYC).", "r²SCAN+rVV10 relaxation in VASP, with any trials of other spin states (2 atoms): 126 s on 8 vCPUs (AMD EPYC)."]}